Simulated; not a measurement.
{"formula": "MgRh2PdB", "space_group": "P4/mmm", "property": "optical response and colour of a metal", "method": {"name": "r²SCAN", "program": "dft", "known_error": "In our tests on 21 metals, its reflectance near 633 nm missed the measured one by 4 percentage points in the median, but by 19 to 28 in copper, TiN and AuAl₂, and in an earlier test by 38 in VN."}, "notes": ["The spectrum is that of independent particles, without local fields or spin–orbit coupling. The free electrons' damping isn't calculated, but taken as 0.1 eV. The transitions between bands are smeared by 0.1 eV, and their lifetimes, which would smooth peaks and dips, are left out.", "A reflectance is a flat surface's at normal incidence, and the colour is that of its mirror reflection in daylight. They and ε are means over polarisations. The film is free-standing and has that mean ε, and the sunlight is AM1.5G. The sphere is far smaller than the wavelength, and a value for a range is a mean over photon energy.", "These are the figures of the magnetic order that is given, and can change much with that order. The plasma energy and colour can be far off if the moments are false.", "The lowest plasmon is taken as the first energy at which ε₁ rises through zero with an ε₂ under 2, or under 5 if that zero is sharp. The strongest peak of energy loss can lie far higher. Over 8 eV ε₁ often grazes zero, so the plasmon can be many eV wide, and another zero could have counted. Its energy hasn't been tested against measurement."], "caution": "The crystal's structure or ground state is in some doubt; see the notes after the results.", "structure": {"cell": {"a": 4.085, "c": 4.124}, "sites": [["Mg", "1a", 0, 0, 0], ["Rh", "2e", 0, 0.5, 0.5], ["Pd", "1c", 0.5, 0.5, 0], ["B", "1d", 0.5, 0.5, 0.5]], "relaxed_in": "r²SCAN", "starting_structure": "a calculated one from the Alexandria database"}, "values": {"unscreened_plasma_energy_of_free_electrons_eV": 3.71, "polarisation_of_plasmon_and_onset": "none, as they are those of the mean ε", "lowest_plasmon_eV": 15.58, "interband_onset_eV": null, "reflectance_percent": {"450 nm": 61, "550 nm": 59, "633 nm": 59, "650 nm": 59}, "permittivity_at_633_nm": {"ε1": -1.9, "ε2": 25}, "interband_ε2": {"0.5 eV": 28, "0.75 eV": 19, "1 eV": 22, "1.25 eV": 31, "1.5 eV": 34, "2 eV": 24, "3 eV": 12, "5 eV": 5.3}, "plasmonic_quality_−ε1/ε2_at_633_nm": 0.07, "colour_CIELAB": {"L*": 81, "a*": 1, "b*": -1, "C*": 2}, "sunlight_absorbed_by_an_opaque_piece_percent": 42, "daylight_through_a_10_nm_film_percent": 19, "width_of_hyperbolic_range_eV": 0.0, "absorption_of_a_small_sphere_in_water_um2_per_um3": {"400 to 700 nm": 15, "700 to 1350 nm": 3.8}, "mean_interband_ε2_from_800_to_2500_nm": 26}, "ground_state": {"method": "r²SCAN", "program": "dft", "energy_above_hull_meV_per_atom": 90, "magnetic_order": "ferromagnetic", "kind_of_order_is_decided_in_this_method": false}, "notes_on_the_results": {"notes": ["The mean ε₁ first rises through zero at 0.73 eV, but with an ε₂ of 23 that is too damped to count as a plasmon. The lowest zero that is sharp, or has little loss, is the plasmon at 15.58 eV.", "Up to 8 eV, the mean ε₂ of the transitions between bands has local peaks of 34 at 1.4 eV and 5.7 at 6.6 eV. It is already over 1 at 0.3 eV, the lowest energy that is looked at, so no onset is given. A clear window, in which it stays under 1 just above the plasmon, is looked for only where the plasmon lies under 5 eV.", "At 633 nm, by axis, ε is 2.1 + 25i across c and −9.8 + 26i along c. Depending on the polarisation, it reflects 56% across c and 66% along c, a contrast of 10 points.", "Between 0.5 and 5 eV, a small sphere of it in water absorbs with its most prominent peak at 3.80 eV, where its cross-section for each volume is 70 μm² per μm³ and ε is −1.9 + 4.9i for the polarisation that absorbs most. The sphere's plasmon needs ε₁ near −3.5 and a small ε₂.", "From 1.60 eV to 2.27 eV, ε₁ is negative for one polarisation and positive for another, and that is the widest of several such stretches. But to count as hyperbolic it has to be larger in size than ε₂ in both, and no such range is 0.05 eV wide. Within that stretch it comes nearest at 1.71 eV, where ε is 4.1 + 29i across c and −5.2 + 36i along c.", "The remaining notes are on the crystal's structure and ground state.", "The magnetic order is undecided, since the lowest states are too close to rank with confidence. DFT often gives a metal weak moments that the real one lacks, so this one's may not be real."]}, "run_times": {"this_property": ["r²SCAN single point with independent-particle optics (5 atoms, 1,296 k-points, 648-point k-mesh for the optics, 71 bands, k·p interpolation between the k-points, spin-polarised): 2.2 min on 4 vCPUs (Intel Xeon)."]}}